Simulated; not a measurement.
{"formula": "Ca8Ir2Ga", "space_group": "C2/m", "property": "relaxed structure and formation energy", "method": {"name": "r²SCAN", "program": "our DFT code", "known_error": "On alloys and other crystals with few anions or none in our tests, it missed measured formation enthalpies by 0.05 eV per atom and volumes by 1.5% on average. Its competing phases and elements may have used any of our builds. Put on one zero, their energies agreed within 0.13 meV per atom in nine of ten, but about one magnetic run in fifty ended in another state."}, "notes": ["The values with spin–orbit coupling rest on a further run, with no atom moved. All the others leave it out. In our tests on six compounds, our DFT code and VASP differed by 0.01 eV per atom on average in the coupling's effect on the formation energy.", "The hull is built from a list of measured and predicted phases of these elements, in the same method. Most of those were relaxed by a learned potential and then loosely by DFT, which in a few left the potential's cell as it was.", "In our tests the cohesive energies of 22 transition metals missed by 0.4 eV per atom on average, and a compound carries its elements' errors in proportion.", "The states at the Fermi level are averaged over about 0.1 eV.", "A label such as Ca1 counts that element's sites, in the structure's order.", "The formation energy is relative to fcc Ca, fcc Ir and α-Ga.", "Our list of phases has no other structure of this formula, so none was compared."], "caution": "Some of these results are doubtful; see the notes after them.", "values": {"formation_energy_eV_per_atom": -0.282, "energy_above_hull_meV_per_atom": 69, "cohesive_energy_eV_per_atom": 3.35, "band_gap_eV": 0.0, "states_at_fermi_level_per_eV_per_atom": 0.82, "unenhanced_sommerfeld_coefficient_mJ_per_K2_per_mol_of_atoms": 1.93, "density_g_per_cm3": 3.99, "volume_Å3_per_atom": 29.3, "magnetic_order": "none", "kind_of_order_is_decided_in_this_method": false, "formation_energy_with_spin_orbit_eV_per_atom": -0.265, "band_gap_with_spin_orbit_eV": 0.0, "states_at_fermi_level_with_spin_orbit_per_eV_per_atom": 0.8, "dimensions_of_bonding": 3, "is_polar": false, "nearest_neighbours_Å": {"Ca–Ir": 2.92, "Ca–Ga": 3.19}, "neighbours": {"Ca1": "2 Ir at 2.98 Å, 1 Ga at 3.19 Å and 8 Ca at 3.53 to 3.82 Å", "Ca2": "2 Ir at 2.99 Å (107° apart), 1 Ga at 3.31 Å and 6 Ca (2 at 3.46, 2 at 3.54 and 2 at 3.82 Å)", "Ca3": "2 Ir at 2.92 and 2.96 Å (110° apart), 7 Ca at 3.38 to 3.61 Å and 2 Ga at 3.69 and 3.77 Å", "Ir": "8 Ca at 2.92 to 2.99 Å [square antiprism]", "Ga": "12 Ca at 3.19 to 3.77 Å [cuboctahedron]"}, "lowest_mixture_of_other_formulas": [{"formula": "Ca3Ir", "space_group": "Pnma", "share_of_atoms": 0.678, "formation_energy_eV_per_atom": -0.327, "structure_is_from": "Alexandria"}, {"formula": "Ca28Ga11", "space_group": "Imm2", "share_of_atoms": 0.279, "formation_energy_eV_per_atom": -0.362, "structure_is_from": "the Materials Project"}, {"formula": "Ca3Ir2Ga2", "space_group": "Pbcm", "share_of_atoms": 0.043, "formation_energy_eV_per_atom": -0.649, "structure_is_from": "Alexandria"}], "energy_above_that_mixture_meV_per_atom": 69}, "structure": {"cell": {"a": 8.971, "b": 13.136, "c": 5.627, "beta": 103.52}, "sites": [["Ca", "4g", 0, 0.2427, 0], ["Ca", "4i", 0.3768, 0, 0.2044], ["Ca", "8j", 0.1936, 0.135, 0.581], ["Ir", "4h", 0, 0.3164, 0.5], ["Ga", "2a", 0, 0, 0]], "relaxed_in": "r²SCAN", "before_relaxation": {"source": "a calculated one from the Alexandria database", "space_group": "Cm", "cell": {"a": 9.008, "b": 13.179, "c": 5.688, "beta": 103.96}, "sites": [["Ca", "2a", 0, 0, 0], ["Ca", "2a", 0.2441, 0, 0.5916], ["Ca", "4b", 0.1214, 0.2578, 0.7944], ["Ca", "4b", 0.3168, 0.3653, 0.3746], ["Ca", "4b", 0.4269, 0.1347, 0.2114], ["Ir", "4b", 0.1221, 0.184, 0.2949], ["Ga", "2a", 0.6206, 0, 0.8345]]}}, "notes_on_the_results": {"notes": ["DFT reaches this structure both by itself and after a learned potential has taken the relaxation's first steps. No distortion of lower symmetry was looked for, except any that an order of spins or orbitals brings, so the crystal may be unstable against one.", "In a separate calculation of its elastic constants at 0 K, a strain lowered the structure's energy, so it came out mechanically unstable. These values are for it undistorted.", "The crystal's relaxation began in space group Cm with 11 atoms in the primitive cell, and ended within 0.03 Å of the higher symmetry of space group C2/m.", "No moments survive from a start with parallel spins.", "Without a learned potential's first steps, moments of up to 0.05 μB survive, but gain under 1 meV per atom."]}, "run_times": {"relaxation_and_ground_state": ["The learned potential PET-MAD, first guess at the structure, which DFT may not use (11 atoms): 13 s on 4 vCPUs (AMD EPYC).", "Our DFT code, r²SCAN single point, 4 runs (11 atoms): from 21 s (120 k-points, light settings) to 58 s (36 k-points, spin-polarised) on 4 vCPUs (AMD EPYC), summing to 2.5 min.", "Our DFT code, r²SCAN single point, 3 runs (11 atoms, 120 k-points, spin-polarised, light settings): 17 to 35 s each on 16 vCPUs (AMD EPYC), summing to 70 s.", "Our DFT code, r²SCAN relaxation, 7 runs (11 atoms): from 19 s (324 k-points, 3 steps) to 4.0 min (324 k-points, spin-polarised, 3 steps) on 16 vCPUs, summing to 9.3 min.", "Our DFT code, r²SCAN single point with band energies (11 atoms, 160 k-points, bands at 219 k-points): 17 s on 16 vCPUs (AMD EPYC).", "Our DFT code, r²SCAN single point with density of states (11 atoms, 75 k-points, 600-point k-mesh for the density of states): 18 s on 16 vCPUs (AMD EPYC).", "Our DFT code, r²SCAN+SOC single point with density of states (11 atoms, 75 k-points, 600-point k-mesh for the density of states): 79 s on 16 vCPUs (AMD EPYC).", "Together these used 3.5 vCPU-hours."]}}